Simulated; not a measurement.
{"formula": "CdIn4Sb4Se", "space_group": "R3m", "property": "spin–orbit splittings at the band edges", "method": {"name": "r²SCAN with spin–orbit coupling", "program": "dft", "known_error": "In our tests on 11 semiconductors with no atom heavier than tellurium, r²SCAN's split-off energies were typically 5% under the measured ones (in Carrier and Wei, arXiv:cond-mat/0403409), while its gaps are usually too narrow, and its spin splittings have had only one test against measurement (Sakano et al., arXiv:1205.3005)."}, "notes": ["The bands, and so the gap, were made self-consistent with spin–orbit coupling, with no atom moved."], "caution": "The crystal's structure or ground state is in some doubt; see the notes after the results.", "values": {"r²SCAN_gap_without_the_coupling_eV": 0.08, "r²SCAN_gap_with_the_coupling_eV": 0.0}, "structure": {"cell": {"a": 4.57, "c": 55.59}, "sites": [["Cd", "3a", 0, 0, 0], ["In", "3a", 0, 0, 0.1983], ["In", "3a", 0, 0, 0.3957], ["In", "3a", 0, 0, 0.5997], ["In", "3a", 0, 0, 0.7968], ["Sb", "3a", 0, 0, 0.1473], ["Sb", "3a", 0, 0, 0.5487], ["Sb", "3a", 0, 0, 0.7458], ["Sb", "3a", 0, 0, 0.9501], ["Se", "3a", 0, 0, 0.3484]], "relaxed_in": "r²SCAN+rVV10", "starting_structure": "a calculated one, made by putting other elements into a structure from the Materials Project or the Crystallography Open Database and relaxing it with the learned potential PET-OMat"}, "ground_state": {"method": "r²SCAN+rVV10", "program": "dft", "energy_above_hull_meV_per_atom": 18, "magnetic_order": "none"}, "notes_on_the_results": {"notes": ["With the coupling any gap is under 0.05 eV in this functional, so there are no band edges to tell of.", "HSE06 with the coupling keeps a gap, of 0.06 eV.", "The remaining notes are on the crystal's structure and ground state.", "In r²SCAN+rVV10, a gap as narrow as this crystal's is often half the real one, or less."]}, "run_times": {"this_property": ["r²SCAN single point, 2 runs (10 atoms): 6 s (25 k-points) and 20 s (289 k-points) on 4 vCPUs (AMD EPYC).", "r²SCAN single point with band energies (10 atoms, 169 k-points, bands at 88 k-points): 12 s on 16 vCPUs (AMD EPYC).", "r²SCAN single point with band energies, 2 runs (10 atoms, 169 k-points, bands at 3 k-points): 14 s each on 4 vCPUs (AMD EPYC).", "r²SCAN+SOC single point with band energies (10 atoms, 100 k-points, with a search for the band edges over many further k-points): 91 s on 16 vCPUs (Intel Xeon).", "Together these used 31 vCPU-minutes."]}}